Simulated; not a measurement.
{"formula": "C14H32Br6P2Se", "space_group": "P-1", "property": "relaxed structure and formation energy", "method": {"name": "r²SCAN+rVV10", "program": "dft", "known_error": "On molecular and organic crystals with hydrogen in our tests, none with a Hubbard U, it put 14 formation energies 0.1 eV per atom below their measured enthalpies, and made volumes 5% too small, on average. Its competing phases and elements may have used any of our builds. Put on one zero, their energies agreed within 0.13 meV per atom in nine of ten, but about one magnetic run in fifty ended in another state."}, "notes": ["The hull is built from a list of measured and predicted phases of these elements, in the same method. Most of those were relaxed by a learned potential and then loosely by DFT, which in a few left the potential's cell as it was.", "The formation energy leaves out zero-point energy, which matters with so much hydrogen.", "The cohesive energy is relative to free atoms, and not to free molecules.", "The groups are judged by their atoms' distances, and leave out bonds to metals.", "A label such as C1 counts that element's sites, in the structure's order.", "Our list of phases has no other structure of this formula, so none was compared.", "In a crystal of molecules, the gap in r²SCAN+rVV10 was typically 35 to 45% narrower than by G₀W₀ in our tests."], "structure": {"cell": {"a": 7.817, "b": 8.636, "c": 9.919, "alpha": 109.51, "beta": 91.34, "gamma": 103.74}, "sites": [["C", "2i", 0.0884, 0.3095, 0.6487], ["C", "2i", 0.2873, 0.3627, 0.6376], ["C", "2i", 0.3174, 0.975, 0.6263], ["C", "2i", 0.3248, 0.1101, 0.7738], ["C", "2i", 0.3484, 0.5476, 0.6454], ["C", "2i", 0.4146, 0.4765, 0.9501], ["C", "2i", 0.4249, 0.0777, 0.8912], ["H", "2i", 0.0203, 0.3354, 0.5643], ["H", "2i", 0.0393, 0.1745, 0.6322], ["H", "2i", 0.0559, 0.3836, 0.7531], ["H", "2i", 0.1891, 0.1106, 0.8012], ["H", "2i", 0.2361, 0.8546, 0.629], ["H", "2i", 0.2579, 0.0012, 0.5382], ["H", "2i", 0.2913, 0.5551, 0.547], ["H", "2i", 0.3173, 0.2793, 0.5353], ["H", "2i", 0.299, 0.6309, 0.7363], ["H", "2i", 0.2982, 0.4182, 0.9933], ["H", "2i", 0.3638, 0.948, 0.8861], ["H", "2i", 0.3867, 0.588, 0.9346], ["H", "2i", 0.4121, 0.1606, 0.9989], ["H", "2i", 0.4501, 0.9605, 0.6042], ["H", "2i", 0.4353, 0.9108, 0.1244], ["H", "2i", 0.4923, 0.5947, 0.6535], ["P", "2i", 0.4117, 0.3222, 0.7726], ["Se", "1a", 0, 0, 0], ["Br", "2i", 0.0538, 0.7063, 0.9741], ["Br", "2i", 0.1664, 0.1269, 0.2614], ["Br", "2i", 0.3189, 0.6493, 0.2807]], "relaxed_in": "r²SCAN+rVV10", "before_relaxation": {"source": "a measured one from the Crystallography Open Database", "space_group": "P-1", "cell": {"a": 7.814, "b": 8.713, "c": 9.943, "alpha": 108.71, "beta": 93.3, "gamma": 102.92}, "sites": [["C", "2i", 0.0801, 0.3251, 0.6501], ["C", "2i", 0.2775, 0.3727, 0.6392], ["C", "2i", 0.3096, 0.9867, 0.624], ["C", "2i", 0.3185, 0.117, 0.7718], ["C", "2i", 0.3425, 0.5551, 0.6481], ["C", "2i", 0.4122, 0.4773, 0.9505], ["C", "2i", 0.423, 0.0813, 0.8888], ["H", "2i", 0.0132, 0.3499, 0.5768], ["H", "2i", 0.0417, 0.2051, 0.6353], ["H", "2i", 0.0587, 0.3897, 0.7454], ["H", "2i", 0.1942, 0.1075, 0.7942], ["H", "2i", 0.2382, 0.8775, 0.6211], ["H", "2i", 0.2552, 0.0205, 0.5505], ["H", "2i", 0.2894, 0.5691, 0.5625], ["H", "2i", 0.2956, 0.3006, 0.543], ["H", "2i", 0.3079, 0.6283, 0.7337], ["H", "2i", 0.3145, 0.4309, 0.9968], ["H", "2i", 0.3736, 0.9656, 0.8841], ["H", "2i", 0.3912, 0.5811, 0.94], ["H", "2i", 0.4145, 0.1586, 0.9831], ["H", "2i", 0.4297, 0.9785, 0.6057], ["H", "2i", 0.4523, 0.9033, 0.1262], ["H", "2i", 0.4719, 0.5848, 0.6537], ["P", "2i", 0.4048, 0.3271, 0.7734], ["Se", "1a", 0, 0, 0], ["Br", "2i", 0.0486, 0.7098, 0.978], ["Br", "2i", 0.1686, 0.1215, 0.26], ["Br", "2i", 0.3302, 0.6471, 0.2789]]}}, "values": {"formation_energy_eV_per_atom": -0.225, "energy_above_hull_meV_per_atom": 25, "cohesive_energy_eV_per_atom": 3.89, "band_gap_eV": 2.31, "gap_is_direct": false, "least_direct_gap_eV": 2.34, "density_g_per_cm3": 2.24, "volume_Å3_per_atom": 11.08, "magnetic_order": "none", "covalent_groups_of_non_metals_per_formula_unit": {"C14H32Br2P2": 1, "SeBr4": 1}, "dimensions_of_bonding": 0, "is_polar": false, "nearest_neighbours_Å": {"C–H": 1.09, "C–P": 1.8, "P–Br": 2.16, "Se–Br": 2.6}, "neighbours": {"C1, C3, C5 and C7": "3 H at 1.09 Å and 1 C at 1.53 Å", "C2 and C4": "1 H at 1.10 Å, 2 C at 1.53 Å (C–C–C 112°) and 1 P at 1.80 to 1.81 Å", "C6": "2 H at 1.09 and 1.10 Å (106° apart), 1 C at 1.53 Å and 1 P at 1.81 Å (C–C–P 115°)", "H1, H2, H3, H4, H5, H6, H7, H8, H9, H10, H11, H12, H13, H14, H15 and H16": "1 C at 1.09 to 1.10 Å", "P": "3 C (1 at 1.80 and 2 at 1.81 Å) and 1 Br at 2.16 Å", "Se": "4 Br (2 at 2.60 and 2 at 2.62 Å) [SeBr₄ square]", "Br1 and Br2": "1 Se at 2.60 to 2.62 Å", "Br3": "1 P at 2.16 Å"}, "lowest_mixture_of_other_formulas": [{"formula": "C4H12PBr", "space_group": "P6_3mc", "share_of_atoms": 0.654, "formation_energy_eV_per_atom": -0.288}, {"formula": "HBr", "space_group": "Cmc2_1", "share_of_atoms": 0.145, "formation_energy_eV_per_atom": -0.264, "structure_is_from": "the Materials Project"}, {"formula": "CH4", "space_group": "I-43m", "share_of_atoms": 0.091, "formation_energy_eV_per_atom": -0.258, "structure_is_from": "the Materials Project"}, {"formula": "C", "share_of_atoms": 0.091}, {"formula": "Se", "share_of_atoms": 0.018}], "energy_above_that_mixture_meV_per_atom": 25}, "measured": ["Measured at 100 K: a = 7.814 Å, b = 8.713 Å, c = 9.943 Å, α = 108.71°, β = 93.30° and γ = 102.92° (Upmann and Jones, Dalton transactions, 2018; COD 7045531). The relaxed volume is 1.5% smaller. In the measured cell, the relaxed fractional coordinates put every atom but H within 0.16 Å of its measured place, and every H within 0.28 Å. A measured place of H is often rough, above all where it was found with X-rays, which hardly see H and put it too near the atom that it is bonded to."], "notes_on_the_results": {"notes": ["DFT reaches this structure both by itself and after a learned potential has taken the relaxation's first steps. No distortion of lower symmetry was looked for, except any that an order of spins or orbitals brings, so the crystal may be unstable against one.", "The strongest bonds, judged by their lengths, form separate C₁₄H₃₂P₂Br₂ and SeBr₄ groups, and the shortest contact between those is H–H at 2.47 Å. That joins two of one kind of part, and not parts of different kinds. Between atoms other than H it is C–C at 3.22 Å.", "The formation energy is relative to graphite, H₂ molecules, black P (measured enthalpies usually start from red P or else from white P, which lies higher), trigonal Se and solid Br₂.", "No moments survive from a start with parallel spins.", "The band gap is indirect, from the zone-boundary point k = (0.5, 0, 0) to the zone-boundary point k = (0.5, −0.5, 0). The least direct gap lies at a point near k = (−0.52, 0.19, 0.13). Here k is in the reciprocal axes of the conventional cell."]}, "run_times": {"relaxation_and_ground_state": ["The learned potential PET-MAD, first guess at the structure, which DFT may not use (55 atoms): 31 s on 4 vCPUs (AMD EPYC).", "r²SCAN+rVV10 single point, 2 runs (55 atoms, 18 k-points, spin-polarised): 9 to 22 s each on 16 vCPUs (AMD EPYC).", "r²SCAN+rVV10 relaxation, 3 runs (55 atoms): from 18 s (12 k-points, 9 steps) to 26 s (18 k-points, 10 steps) on 16 vCPUs (AMD EPYC), summing to 62 s.", "r²SCAN+rVV10 single point with band energies, 2 runs (55 atoms, 18 k-points): 23 s (bands at 78 k-points) and 41 s (bands at 60 k-points) on 16 vCPUs.", "Together these used 44 vCPU-minutes."]}}